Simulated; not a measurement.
{"formula": "Ti6NbAl3", "space_group": "P2_1/m", "property": "relaxed structure and formation energy", "method": {"name": "r²SCAN", "program": "dft", "known_error": "On alloys and other crystals with few anions or none in our tests, it missed measured formation enthalpies by 0.05 eV per atom and volumes by 1.5% on average. Its competing phases and elements may have used any of our builds. Put on one zero, their energies agreed within 0.13 meV per atom in nine of ten, but about one magnetic run in fifty ended in another state."}, "notes": ["A learned potential took the relaxation's first steps, and DFT finished it. No distortion of lower symmetry was looked for, except any that an order of spins or orbitals brings, so the crystal may be unstable against one.", "The hull is built from a list of measured and predicted phases of these elements, in the same method. Most of those were relaxed by a learned potential and then loosely by DFT, which in a few left the potential's cell as it was.", "In our tests the cohesive energies of 22 transition metals missed by 0.4 eV per atom on average, and a compound carries its elements' errors in proportion.", "The states at the Fermi level are averaged over about 0.1 eV.", "A label such as Ti1 counts that element's sites, in the structure's order.", "The formation energy is relative to ω-Ti (lower in r²SCAN than its usual form), bcc Nb and fcc Al.", "Our list of phases has no other structure of this formula, so none was compared.", "r²SCAN can give a metal moments that are too large, or that the real one lacks, and can choose the wrong order."], "caution": "Some of these results are doubtful; see the notes after them.", "structure": {"cell": {"a": 7.771, "b": 4.612, "c": 9.951, "beta": 110.33}, "sites": [["Ti", "2e", 0.0433, 0.25, 0.4195], ["Ti", "2e", 0.2494, 0.25, 0.0168], ["Ti", "2e", 0.3504, 0.25, 0.3188], ["Ti", "2e", 0.4173, 0.25, 0.6119], ["Ti", "2e", 0.6492, 0.25, 0.2195], ["Ti", "2e", 0.8481, 0.25, 0.8273], ["Nb", "2e", 0.5486, 0.25, 0.9027], ["Al", "2e", 0.137, 0.25, 0.7226], ["Al", "2e", 0.7351, 0.25, 0.5304], ["Al", "2e", 0.9425, 0.25, 0.122]], "relaxed_in": "r²SCAN", "before_relaxation": {"source": "a calculated one from the Alexandria database", "space_group": "P2_1/m", "cell": {"a": 7.773, "b": 4.631, "c": 9.96, "beta": 110.92}, "sites": [["Ti", "2e", 0.045, 0.25, 0.4227], ["Ti", "2e", 0.2496, 0.25, 0.0195], ["Ti", "2e", 0.3563, 0.25, 0.3261], ["Ti", "2e", 0.4138, 0.25, 0.613], ["Ti", "2e", 0.6522, 0.25, 0.2242], ["Ti", "2e", 0.8468, 0.25, 0.8304], ["Nb", "2e", 0.5479, 0.25, 0.904], ["Al", "2e", 0.1324, 0.25, 0.7238], ["Al", "2e", 0.7351, 0.25, 0.5324], ["Al", "2e", 0.9441, 0.25, 0.1253]]}}, "values": {"formation_energy_eV_per_atom": -0.276, "energy_above_hull_meV_per_atom": 59, "cohesive_energy_eV_per_atom": 4.81, "band_gap_eV": 0.0, "states_at_fermi_level_per_eV_per_atom": 0.78, "unenhanced_sommerfeld_coefficient_mJ_per_K2_per_mol_of_atoms": 1.83, "density_g_per_cm3": 4.58, "volume_Å3_per_atom": 16.72, "magnetic_order": "antiferromagnetic", "kind_of_order_is_decided_in_this_method": true, "net_moment_μB_per_formula_unit": 0.0, "dimensions_of_bonding": 3, "is_polar": false, "nearest_neighbours_Å": {"Ti–Nb": 2.68, "Ti–Al": 2.75, "Ti–Ti": 2.78}, "neighbours": {"Ti1": "7 Al at 2.79 to 2.96 Å and 5 Ti at 2.87 to 3.02 Å [anticuboctahedron]", "Ti2": "3 Nb (2 at 2.75 and 1 at 2.92 Å), 4 Al (1 at 2.75, 2 at 2.83 and 1 at 2.92 Å) and 5 Ti at 2.83 to 3.06 Å [anticuboctahedron]", "Ti3": "8 Ti at 2.78 to 2.89 Å, 4 Al (2 at 2.95, 1 at 3.00 and 1 at 3.09 Å) and 2 Nb at 3.46 Å", "Ti4": "1 Nb at 2.71 Å, 4 Al (2 at 2.75, 1 at 2.76 and 1 at 2.86 Å) and 7 Ti at 2.78 to 3.29 Å", "Ti5": "4 Al (1 at 2.77, 2 at 2.78 and 1 at 2.93 Å), 3 Nb (2 at 2.80 and 1 at 2.97 Å) and 5 Ti at 2.82 to 3.06 Å [anticuboctahedron]", "Ti6": "1 Nb at 2.68 Å, 5 Al (4 at 2.77 and 1 at 2.78 Å) and 6 Ti at 2.87 to 3.29 Å", "Nb": "10 Ti (8 at 2.68 to 2.97 and 2 at 3.46 Å), 2 Al at 3.08 Å and 2 Nb at 3.26 Å", "Al1": "8 Ti at 2.75 to 2.85 Å, 3 Al (2 at 2.96 and 1 at 3.04 Å) and 1 Nb at 3.08 Å [anticuboctahedron]", "Al2": "11 Ti at 2.75 to 3.00 Å and 1 Al at 3.04 Å [anticuboctahedron]", "Al3": "9 Ti at 2.77 to 3.09 Å, 2 Al at 2.96 Å and 1 Nb at 3.08 Å [anticuboctahedron]"}, "lowest_mixture_of_other_formulas": [{"formula": "Ti3Al", "space_group": "P6_3/mmc", "share_of_atoms": 0.6, "formation_energy_eV_per_atom": -0.296, "structure_is_from": "the Materials Project"}, {"formula": "TiNbAl", "space_group": "P6_3/mmc", "share_of_atoms": 0.3, "formation_energy_eV_per_atom": -0.377, "structure_is_by_analogy": true}, {"formula": "TiAl", "space_group": "P4/mmm", "share_of_atoms": 0.1, "formation_energy_eV_per_atom": -0.444, "structure_is_from": "the Materials Project"}], "energy_above_that_mixture_meV_per_atom": 59}, "notes_on_the_results": {"notes": ["Against the structure on which the magnetic orders were first compared, the lowest one's relaxation strains the crystal by up to 1.0% and shifts atoms by up to 0.07 Å."]}, "run_times": {"relaxation_and_ground_state": ["The learned potential PET-MAD, first guess at the structure, which DFT may not use (20 atoms): 9 s on 4 vCPUs (AMD EPYC).", "r²SCAN single point (20 atoms, 36 k-points, spin-polarised): 3.2 min on 4 vCPUs (Intel Xeon).", "r²SCAN relaxation, 2 runs (spin-polarised): 2.5 min (20 atoms, 120 k-points, 10 steps) and 2.9 min (40 atoms, 70 k-points, 8 steps) on 16 vCPUs (Intel Xeon).", "r²SCAN single point, 16 runs: from 16 s (20 atoms, 140 k-points, light settings) to 2.9 min (40 atoms, 140 k-points, spin-polarised) on 16 vCPUs, summing to 18 min.", "r²SCAN single point with band energies (40 atoms, 140 k-points, bands at 126 k-points, spin-polarised): 4.3 min on 16 vCPUs (Intel Xeon).", "Together these used 7.6 vCPU-hours."]}}